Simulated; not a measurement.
{"formula": "BaAuSbTe3", "space_group": "P2_1/m", "property": "band gap under pressure", "method": {"name": "r²SCAN+rVV10, from cells of slightly less and more volume with the shape and atoms relaxed, at 0 K", "program": "dft", "known_error": "In our tests of r²SCAN on nine mostly stiff crystals without moments, the gap's dE/d ln V was on average 1.0 eV from the measured one and its dE/dP 7 meV per GPa, though a soft crystal's error per GPa can be many times that."}, "notes": ["The remaining notes are on the crystal's structure and ground state.", "The ground state's two gaps alone don't show whether spin–orbit coupling has inverted the bands.", "Without spin–orbit coupling, a narrow gap in r²SCAN+rVV10 of a compound of Sb, Te, Hg or Tl can be too wide as well as too narrow.", "With spin–orbit coupling a gap in r²SCAN+rVV10 is usually too narrow, unless the bands are inverted, so it needn't be nearer the real one than the gap without."], "caution": "Some of these results are doubtful; see the notes after them.", "values": {"gap_slope_with_pressure_meV_per_GPa": 56.2, "gap_slope_with_log_volume_eV": -1.92, "least_direct_gap_slope_with_log_volume_eV": -2.78, "hydrostatic_bulk_modulus_GPa": 34.2}, "structure": {"cell": {"a": 9.136, "b": 4.484, "c": 9.882, "beta": 102.77}, "sites": [["Ba", "2e", 0.177, 0.25, 0.2611], ["Au", "2e", 0.0686, 0.25, 0.5811], ["Sb", "2e", 0.6643, 0.25, 0.1428], ["Te", "2e", 0.114, 0.25, 0.8793], ["Te", "2e", 0.5605, 0.25, 0.8323], ["Te", "2e", 0.7489, 0.25, 0.4644]], "relaxed_in": "r²SCAN+rVV10", "starting_structure": "a calculated one from the Alexandria database"}, "ground_state": {"method": "r²SCAN+rVV10", "program": "dft", "energy_above_hull_meV_per_atom": 65, "band_gap_eV": 0.47, "band_gap_with_spin_orbit_eV": 0.32, "magnetic_order": "none"}, "notes_on_the_results": {"notes": ["With 2% less and more volume (steps of 0.02 in ln V), and the shape and atoms relaxed, the pressure changes by +0.71 and −0.65 GPa, which is a bulk modulus of 34.2 GPa. Each 1% of volume changes a by 0.60%, b by 0.17% and c by 0.21%, and the angles too.", "The r²SCAN+rVV10 gap changes by +38 meV when squeezed and by −39 meV when stretched, so dE/d ln V is −1.92 eV and dE/dP is 56.2 meV per GPa.", "The least direct gap changes by +56 meV when squeezed and by −55 meV when stretched, so its dE/d ln V is −2.78 eV and its dE/dP is 81.2 meV per GPa.", "Spin–orbit coupling may invert the bands, and these values, which leave it out, could then be far off."]}, "run_times": {"this_property": ["r²SCAN+rVV10 relaxation in a fixed cell, 9 runs (12 atoms, 100 k-points): from 11 s (3 steps) to 43 s (6 steps) on 16 vCPUs, summing to 3.3 min.", "r²SCAN+rVV10 single point with band energies, 3 runs (12 atoms): from 6 s (60 k-points, bands at 33 k-points) to 19 s (72 k-points, bands at 35 k-points) on 16 vCPUs, summing to 33 s.", "Together these used 61 vCPU-minutes."]}}